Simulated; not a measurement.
{"series": "A molecule breaks one of a surface atom's bonds (the etchant: HCl; the proton's relay: none; the surface: amorphous SiO₂ with 1.4 free OH per nm²; the site: 2; the atom's end groups at first: F; the kind of bond: one to the solid; the earlier steps' gas: HF)", "what_changes": "the number of earlier steps on that atom", "about": "These values are gathered from the members' own records, and the series may have further members that aren't given here. A pair of members is compared in the methods that have both. The methods disagree on it if two put it in opposite orders, each by more than any stated margin, and it's otherwise too close to tell if one is within that margin. Signs are counted likewise. A percentage is null where the mean size is within the margin. Agreement between methods doesn't show that they're right.", "quantities": [{"quantity": "the barrier from the lowest earlier minimum on the surface to the saddle, in eV", "methods_and_checks": ["Plane-wave PAW DFT on slabs in VASP 6.6.1, with no zero-point terms. A learned potential proposed the structures, r²SCAN+rVV10 converged them, and any other method is a single point on those. Where 17 saddles from the same search were set against experiments, mostly for small molecules on silicon and metals, r²SCAN+rVV10's energy from the gas was off by 0.38 eV on average (70% of their mean size), and too low in 16. Against seven measured activation energies of eliminations from silanes, halodisilanes and germanes in the gas, r²SCAN+rVV10 with zero-point terms was off by 0.18 eV on average (8%), and missed our mark on the changes between like reactions (0.28 eV off, or about 100% of their mean size). On those molecules ωB97M-V (7%) and CCSD(T) (5%) met our marks. The highest step of one atom's removal didn't predict the measured activation energies of eight whole etches of Si and SiO₂, and missed our mark. Three of those, all by halogens or their atoms, had a stage for which no path to a stable product was found, and the other five were off by 0.8 eV on average (about 80%). These checks, and any counts of repeated searches, are from calculations in our DFT code, another code. The quickest 26 of 28 steps that were searched afresh in both codes had the same sort of outcome, though in one a search found only a part of the path. Their r²SCAN+rVV10 barriers and other energies differed by a mean 0.018 eV (under 2%), and by at most 0.05 eV but for two reaction energies (0.13 and 0.28 eV), whose searches probably found different products. The other 2 weren't compared. RPBE has no dispersion term, so can put a state that dispersion binds, as it does a large adsorbed molecule, far too high. The methods' agreement is therefore also counted without it. A value “on a cluster” is a hybrid's on the slab, corrected to the named method on a cluster that is cut from it, and so isn't independent of that hybrid's."], "members": [{"member": "0, (*O)₃SiF, bond to *O (a back bond)", "note": "Its own record lists a doubt.", "r²SCAN+rVV10": 1.36, "HSE06-D3(BJ)": 1.41, "rev-vdW-DF2": 1.33, "RPBE": 1.25, "ωB97M-V on a cluster": 1.43}, {"member": "1, (*O)₂SiF₂, bond to *O (a back bond)", "note": "Its own record lists a doubt.", "r²SCAN+rVV10": 1.25, "CCSD(T) on a cluster": 1.48, "HSE06-D3(BJ)": 1.28, "rev-vdW-DF2": 1.21, "RPBE": 1.31, "ωB97M-V on a cluster": 1.36}, {"member": "2, (*O)SiF₃, bond to *O (a back bond)", "note": "Its own record lists a doubt.", "r²SCAN+rVV10": 1.36, "CCSD(T) on a cluster": 1.75, "HSE06-D3(BJ)": 1.51, "rev-vdW-DF2": 1.37, "RPBE": 1.61, "ωB97M-V on a cluster": 1.6}], "agreement": {"margin": 0.03, "all methods but RPBE and ωB97M-V on a cluster and CCSD(T) on a cluster": {"on_each_member's_sign": {"agree": 3, "disagree": 0}, "on_each_pair's_order": {"agree": 2, "disagree": 0, "too_close_to_tell": 1}}, "all methods": {"on_each_member's_sign": {"agree": 3, "disagree": 0}, "on_each_pair's_order": {"agree": 1, "disagree": 1, "too_close_to_tell": 1}}, "HSE06-D3(BJ) against r²SCAN+rVV10": {"on_each_member's_sign": {"agree": 3, "disagree": 0}, "on_each_pair's_order": {"agree": 2, "disagree": 0, "too_close_to_tell": 1}, "mean_difference": 0.0767, "mean_absolute_difference_as_percent_of_the_mean_size": 5.8, "mean_absolute_difference_in_changes_between_members_as_percent_of_their_mean_size": 109.1}, "rev-vdW-DF2 against r²SCAN+rVV10": {"on_each_member's_sign": {"agree": 3, "disagree": 0}, "on_each_pair's_order": {"agree": 2, "disagree": 0, "too_close_to_tell": 1}, "mean_difference": -0.02, "mean_absolute_difference_as_percent_of_the_mean_size": 2.0, "mean_absolute_difference_in_changes_between_members_as_percent_of_their_mean_size": 45.5}, "RPBE against r²SCAN+rVV10": {"on_each_member's_sign": {"agree": 3, "disagree": 0}, "on_each_pair's_order": {"agree": 1, "disagree": 1, "too_close_to_tell": 1}, "mean_difference": 0.0667, "mean_absolute_difference_as_percent_of_the_mean_size": 10.6, "mean_absolute_difference_in_changes_between_members_as_percent_of_their_mean_size": 327.3}, "ωB97M-V on a cluster against r²SCAN+rVV10": {"on_each_member's_sign": {"agree": 3, "disagree": 0}, "on_each_pair's_order": {"agree": 2, "disagree": 0, "too_close_to_tell": 1}, "mean_difference": 0.14, "mean_absolute_difference_as_percent_of_the_mean_size": 10.6, "mean_absolute_difference_in_changes_between_members_as_percent_of_their_mean_size": 154.5}, "CCSD(T) on a cluster against r²SCAN+rVV10": {"on_each_member's_sign": {"agree": 2, "disagree": 0}, "on_each_pair's_order": {"agree": 1, "disagree": 0}, "mean_difference": 0.31, "mean_absolute_difference_as_percent_of_the_mean_size": 23.8, "mean_absolute_difference_in_changes_between_members_as_percent_of_their_mean_size": 145.5}}}, {"quantity": "the largest rise on the whole way from the reactants to the products, any desorption included, in eV", "methods_and_checks": ["Plane-wave PAW DFT on slabs in VASP 6.6.1, with no zero-point terms. A learned potential proposed the structures, r²SCAN+rVV10 converged them, and any other method is a single point on those. Where 17 saddles from the same search were set against experiments, mostly for small molecules on silicon and metals, r²SCAN+rVV10's energy from the gas was off by 0.38 eV on average (70% of their mean size), and too low in 16. Against seven measured activation energies of eliminations from silanes, halodisilanes and germanes in the gas, r²SCAN+rVV10 with zero-point terms was off by 0.18 eV on average (8%), and missed our mark on the changes between like reactions (0.28 eV off, or about 100% of their mean size). On those molecules ωB97M-V (7%) and CCSD(T) (5%) met our marks. The highest step of one atom's removal didn't predict the measured activation energies of eight whole etches of Si and SiO₂, and missed our mark. Three of those, all by halogens or their atoms, had a stage for which no path to a stable product was found, and the other five were off by 0.8 eV on average (about 80%). These checks, and any counts of repeated searches, are from calculations in our DFT code, another code. The quickest 26 of 28 steps that were searched afresh in both codes had the same sort of outcome, though in one a search found only a part of the path. Their r²SCAN+rVV10 barriers and other energies differed by a mean 0.018 eV (under 2%), and by at most 0.05 eV but for two reaction energies (0.13 and 0.28 eV), whose searches probably found different products. The other 2 weren't compared. RPBE has no dispersion term, so can put a state that dispersion binds, as it does a large adsorbed molecule, far too high. The methods' agreement is therefore also counted without it. A value “on a cluster” is a hybrid's on the slab, corrected to the named method on a cluster that is cut from it, and so isn't independent of that hybrid's."], "members": [{"member": "0, (*O)₃SiF, bond to *O (a back bond)", "note": "Its own record lists a doubt.", "r²SCAN+rVV10": 1.36, "HSE06-D3(BJ)": 1.41, "rev-vdW-DF2": 1.33, "RPBE": 1.41, "ωB97M-V on a cluster": 1.43}, {"member": "1, (*O)₂SiF₂, bond to *O (a back bond)", "note": "Its own record lists a doubt.", "r²SCAN+rVV10": 1.25, "CCSD(T) on a cluster": 1.48, "HSE06-D3(BJ)": 1.28, "rev-vdW-DF2": 1.21, "RPBE": 1.39, "ωB97M-V on a cluster": 1.36}, {"member": "2, (*O)SiF₃, bond to *O (a back bond)", "note": "Its own record lists a doubt.", "r²SCAN+rVV10": 1.36, "CCSD(T) on a cluster": 1.75, "HSE06-D3(BJ)": 1.51, "rev-vdW-DF2": 1.37, "RPBE": 1.65, "ωB97M-V on a cluster": 1.6}], "agreement": {"margin": 0.03, "all methods but RPBE and ωB97M-V on a cluster and CCSD(T) on a cluster": {"on_each_member's_sign": {"agree": 3, "disagree": 0}, "on_each_pair's_order": {"agree": 2, "disagree": 0, "too_close_to_tell": 1}}, "all methods": {"on_each_member's_sign": {"agree": 3, "disagree": 0}, "on_each_pair's_order": {"agree": 1, "disagree": 0, "too_close_to_tell": 2}}, "HSE06-D3(BJ) against r²SCAN+rVV10": {"on_each_member's_sign": {"agree": 3, "disagree": 0}, "on_each_pair's_order": {"agree": 2, "disagree": 0, "too_close_to_tell": 1}, "mean_difference": 0.0767, "mean_absolute_difference_as_percent_of_the_mean_size": 5.8, "mean_absolute_difference_in_changes_between_members_as_percent_of_their_mean_size": 109.1}, "rev-vdW-DF2 against r²SCAN+rVV10": {"on_each_member's_sign": {"agree": 3, "disagree": 0}, "on_each_pair's_order": {"agree": 2, "disagree": 0, "too_close_to_tell": 1}, "mean_difference": -0.02, "mean_absolute_difference_as_percent_of_the_mean_size": 2.0, "mean_absolute_difference_in_changes_between_members_as_percent_of_their_mean_size": 45.5}, "RPBE against r²SCAN+rVV10": {"on_each_member's_sign": {"agree": 3, "disagree": 0}, "on_each_pair's_order": {"agree": 1, "disagree": 0, "too_close_to_tell": 2}, "mean_difference": 0.16, "mean_absolute_difference_as_percent_of_the_mean_size": 12.1, "mean_absolute_difference_in_changes_between_members_as_percent_of_their_mean_size": 218.2}, "ωB97M-V on a cluster against r²SCAN+rVV10": {"on_each_member's_sign": {"agree": 3, "disagree": 0}, "on_each_pair's_order": {"agree": 2, "disagree": 0, "too_close_to_tell": 1}, "mean_difference": 0.14, "mean_absolute_difference_as_percent_of_the_mean_size": 10.6, "mean_absolute_difference_in_changes_between_members_as_percent_of_their_mean_size": 154.5}, "CCSD(T) on a cluster against r²SCAN+rVV10": {"on_each_member's_sign": {"agree": 2, "disagree": 0}, "on_each_pair's_order": {"agree": 1, "disagree": 0}, "mean_difference": 0.31, "mean_absolute_difference_as_percent_of_the_mean_size": 23.8, "mean_absolute_difference_in_changes_between_members_as_percent_of_their_mean_size": 145.5}}}, {"quantity": "the saddle's energy from the gas, in eV", "methods_and_checks": ["Plane-wave PAW DFT on slabs in VASP 6.6.1, with no zero-point terms. A learned potential proposed the structures, r²SCAN+rVV10 converged them, and any other method is a single point on those. Where 17 saddles from the same search were set against experiments, mostly for small molecules on silicon and metals, r²SCAN+rVV10's energy from the gas was off by 0.38 eV on average (70% of their mean size), and too low in 16. Against seven measured activation energies of eliminations from silanes, halodisilanes and germanes in the gas, r²SCAN+rVV10 with zero-point terms was off by 0.18 eV on average (8%), and missed our mark on the changes between like reactions (0.28 eV off, or about 100% of their mean size). On those molecules ωB97M-V (7%) and CCSD(T) (5%) met our marks. The highest step of one atom's removal didn't predict the measured activation energies of eight whole etches of Si and SiO₂, and missed our mark. Three of those, all by halogens or their atoms, had a stage for which no path to a stable product was found, and the other five were off by 0.8 eV on average (about 80%). These checks, and any counts of repeated searches, are from calculations in our DFT code, another code. The quickest 26 of 28 steps that were searched afresh in both codes had the same sort of outcome, though in one a search found only a part of the path. Their r²SCAN+rVV10 barriers and other energies differed by a mean 0.018 eV (under 2%), and by at most 0.05 eV but for two reaction energies (0.13 and 0.28 eV), whose searches probably found different products. The other 2 weren't compared. RPBE has no dispersion term, so can put a state that dispersion binds, as it does a large adsorbed molecule, far too high. The methods' agreement is therefore also counted without it. A value “on a cluster” is a hybrid's on the slab, corrected to the named method on a cluster that is cut from it, and so isn't independent of that hybrid's."], "members": [{"member": "0, (*O)₃SiF, bond to *O (a back bond)", "note": "Its own record lists a doubt.", "r²SCAN+rVV10": 0.89, "HSE06-D3(BJ)": 0.94, "rev-vdW-DF2": 0.88, "RPBE": 1.41, "ωB97M-V on a cluster": 1.04}, {"member": "1, (*O)₂SiF₂, bond to *O (a back bond)", "note": "Its own record lists a doubt.", "r²SCAN+rVV10": 0.82, "CCSD(T) on a cluster": 1.08, "HSE06-D3(BJ)": 0.85, "rev-vdW-DF2": 0.81, "RPBE": 1.39, "ωB97M-V on a cluster": 0.95}, {"member": "2, (*O)SiF₃, bond to *O (a back bond)", "note": "Its own record lists a doubt.", "r²SCAN+rVV10": 0.91, "CCSD(T) on a cluster": 1.33, "HSE06-D3(BJ)": 1.07, "rev-vdW-DF2": 0.94, "RPBE": 1.65, "ωB97M-V on a cluster": 1.17}], "agreement": {"margin": 0.03, "all methods but RPBE and ωB97M-V on a cluster and CCSD(T) on a cluster": {"on_each_member's_sign": {"agree": 3, "disagree": 0}, "on_each_pair's_order": {"agree": 2, "disagree": 0, "too_close_to_tell": 1}}, "all methods": {"on_each_member's_sign": {"agree": 3, "disagree": 0}, "on_each_pair's_order": {"agree": 1, "disagree": 0, "too_close_to_tell": 2}}, "HSE06-D3(BJ) against r²SCAN+rVV10": {"on_each_member's_sign": {"agree": 3, "disagree": 0}, "on_each_pair's_order": {"agree": 2, "disagree": 0, "too_close_to_tell": 1}, "mean_difference": 0.08, "mean_absolute_difference_as_percent_of_the_mean_size": 9.2, "mean_absolute_difference_in_changes_between_members_as_percent_of_their_mean_size": 144.4}, "rev-vdW-DF2 against r²SCAN+rVV10": {"on_each_member's_sign": {"agree": 3, "disagree": 0}, "on_each_pair's_order": {"agree": 2, "disagree": 0, "too_close_to_tell": 1}, "mean_difference": 0.00333, "mean_absolute_difference_as_percent_of_the_mean_size": 1.9, "mean_absolute_difference_in_changes_between_members_as_percent_of_their_mean_size": 44.4}, "RPBE against r²SCAN+rVV10": {"on_each_member's_sign": {"agree": 3, "disagree": 0}, "on_each_pair's_order": {"agree": 1, "disagree": 0, "too_close_to_tell": 2}, "mean_difference": 0.61, "mean_absolute_difference_as_percent_of_the_mean_size": 69.8, "mean_absolute_difference_in_changes_between_members_as_percent_of_their_mean_size": 244.4}, "ωB97M-V on a cluster against r²SCAN+rVV10": {"on_each_member's_sign": {"agree": 3, "disagree": 0}, "on_each_pair's_order": {"agree": 2, "disagree": 0, "too_close_to_tell": 1}, "mean_difference": 0.18, "mean_absolute_difference_as_percent_of_the_mean_size": 20.6, "mean_absolute_difference_in_changes_between_members_as_percent_of_their_mean_size": 144.4}, "CCSD(T) on a cluster against r²SCAN+rVV10": {"on_each_member's_sign": {"agree": 2, "disagree": 0}, "on_each_pair's_order": {"agree": 1, "disagree": 0}, "mean_difference": 0.34, "mean_absolute_difference_as_percent_of_the_mean_size": 39.3, "mean_absolute_difference_in_changes_between_members_as_percent_of_their_mean_size": 177.8}}}, {"quantity": "the adsorption energy, in eV", "methods_and_checks": ["Plane-wave PAW DFT on slabs in VASP 6.6.1, with no zero-point terms. A learned potential proposed the structures, r²SCAN+rVV10 converged them, and any other method is a single point on those. Where 17 saddles from the same search were set against experiments, mostly for small molecules on silicon and metals, r²SCAN+rVV10's energy from the gas was off by 0.38 eV on average (70% of their mean size), and too low in 16. Against seven measured activation energies of eliminations from silanes, halodisilanes and germanes in the gas, r²SCAN+rVV10 with zero-point terms was off by 0.18 eV on average (8%), and missed our mark on the changes between like reactions (0.28 eV off, or about 100% of their mean size). On those molecules ωB97M-V (7%) and CCSD(T) (5%) met our marks. The highest step of one atom's removal didn't predict the measured activation energies of eight whole etches of Si and SiO₂, and missed our mark. Three of those, all by halogens or their atoms, had a stage for which no path to a stable product was found, and the other five were off by 0.8 eV on average (about 80%). These checks, and any counts of repeated searches, are from calculations in our DFT code, another code. The quickest 26 of 28 steps that were searched afresh in both codes had the same sort of outcome, though in one a search found only a part of the path. Their r²SCAN+rVV10 barriers and other energies differed by a mean 0.018 eV (under 2%), and by at most 0.05 eV but for two reaction energies (0.13 and 0.28 eV), whose searches probably found different products. The other 2 weren't compared. RPBE has no dispersion term, so can put a state that dispersion binds, as it does a large adsorbed molecule, far too high. The methods' agreement is therefore also counted without it. A value “on a cluster” is a hybrid's on the slab, corrected to the named method on a cluster that is cut from it, and so isn't independent of that hybrid's."], "members": [{"member": "0, (*O)₃SiF, bond to *O (a back bond)", "note": "Its own record lists a doubt.", "r²SCAN+rVV10": -0.48, "HSE06-D3(BJ)": -0.47, "rev-vdW-DF2": -0.45, "RPBE": 0.16, "ωB97M-V on a cluster": -0.4}, {"member": "1, (*O)₂SiF₂, bond to *O (a back bond)", "note": "Its own record lists a doubt.", "r²SCAN+rVV10": -0.43, "CCSD(T) on a cluster": -0.4, "HSE06-D3(BJ)": -0.42, "rev-vdW-DF2": -0.41, "RPBE": 0.08, "ωB97M-V on a cluster": -0.41}, {"member": "2, (*O)SiF₃, bond to *O (a back bond)", "note": "Its own record lists a doubt.", "r²SCAN+rVV10": -0.45, "CCSD(T) on a cluster": -0.43, "HSE06-D3(BJ)": -0.44, "rev-vdW-DF2": -0.42, "RPBE": 0.04, "ωB97M-V on a cluster": -0.43}], "agreement": {"margin": 0.03, "all methods but RPBE and ωB97M-V on a cluster and CCSD(T) on a cluster": {"on_each_member's_sign": {"agree": 3, "disagree": 0}, "on_each_pair's_order": {"agree": 1, "disagree": 0, "too_close_to_tell": 2}}, "all methods": {"on_each_member's_sign": {"agree": 0, "disagree": 3}, "on_each_pair's_order": {"agree": 0, "disagree": 1, "too_close_to_tell": 2}}, "HSE06-D3(BJ) against r²SCAN+rVV10": {"on_each_member's_sign": {"agree": 3, "disagree": 0}, "on_each_pair's_order": {"agree": 1, "disagree": 0, "too_close_to_tell": 2}, "mean_difference": 0.01, "mean_absolute_difference_as_percent_of_the_mean_size": 2.2, "mean_absolute_difference_in_changes_between_members_as_percent_of_their_mean_size": 0.0}, "rev-vdW-DF2 against r²SCAN+rVV10": {"on_each_member's_sign": {"agree": 3, "disagree": 0}, "on_each_pair's_order": {"agree": 1, "disagree": 0, "too_close_to_tell": 2}, "mean_difference": 0.0267, "mean_absolute_difference_as_percent_of_the_mean_size": 5.9, "mean_absolute_difference_in_changes_between_members_as_percent_of_their_mean_size": 20.0}, "RPBE against r²SCAN+rVV10": {"on_each_member's_sign": {"agree": 0, "disagree": 3}, "on_each_pair's_order": {"agree": 0, "disagree": 1, "too_close_to_tell": 2}, "mean_difference": 0.547, "mean_absolute_difference_as_percent_of_the_mean_size": 120.6, "mean_absolute_difference_in_changes_between_members_as_percent_of_their_mean_size": 300.0}, "ωB97M-V on a cluster against r²SCAN+rVV10": {"on_each_member's_sign": {"agree": 3, "disagree": 0}, "on_each_pair's_order": {"agree": 0, "disagree": 0, "too_close_to_tell": 3}, "mean_difference": 0.04, "mean_absolute_difference_as_percent_of_the_mean_size": 8.8, "mean_absolute_difference_in_changes_between_members_as_percent_of_their_mean_size": 120.0}, "CCSD(T) on a cluster against r²SCAN+rVV10": {"on_each_member's_sign": {"agree": 2, "disagree": 0}, "on_each_pair's_order": {"agree": 0, "disagree": 0, "too_close_to_tell": 1}, "mean_difference": 0.025, "mean_absolute_difference_as_percent_of_the_mean_size": 5.7, "mean_absolute_difference_in_changes_between_members_as_percent_of_their_mean_size": null}}}, {"quantity": "the reaction energy, in eV", "methods_and_checks": ["Plane-wave PAW DFT on slabs in VASP 6.6.1, with no zero-point terms. A learned potential proposed the structures, r²SCAN+rVV10 converged them, and any other method is a single point on those. Where 17 saddles from the same search were set against experiments, mostly for small molecules on silicon and metals, r²SCAN+rVV10's energy from the gas was off by 0.38 eV on average (70% of their mean size), and too low in 16. Against seven measured activation energies of eliminations from silanes, halodisilanes and germanes in the gas, r²SCAN+rVV10 with zero-point terms was off by 0.18 eV on average (8%), and missed our mark on the changes between like reactions (0.28 eV off, or about 100% of their mean size). On those molecules ωB97M-V (7%) and CCSD(T) (5%) met our marks. The highest step of one atom's removal didn't predict the measured activation energies of eight whole etches of Si and SiO₂, and missed our mark. Three of those, all by halogens or their atoms, had a stage for which no path to a stable product was found, and the other five were off by 0.8 eV on average (about 80%). These checks, and any counts of repeated searches, are from calculations in our DFT code, another code. The quickest 26 of 28 steps that were searched afresh in both codes had the same sort of outcome, though in one a search found only a part of the path. Their r²SCAN+rVV10 barriers and other energies differed by a mean 0.018 eV (under 2%), and by at most 0.05 eV but for two reaction energies (0.13 and 0.28 eV), whose searches probably found different products. The other 2 weren't compared. RPBE has no dispersion term, so can put a state that dispersion binds, as it does a large adsorbed molecule, far too high. The methods' agreement is therefore also counted without it. A value “on a cluster” is a hybrid's on the slab, corrected to the named method on a cluster that is cut from it, and so isn't independent of that hybrid's."], "members": [{"member": "0, (*O)₃SiF, bond to *O (a back bond)", "note": "Its own record lists a doubt.", "r²SCAN+rVV10": -1.3, "HSE06-D3(BJ)": -1.34, "rev-vdW-DF2": -1.11, "RPBE": -0.89, "ωB97M-V on a cluster": -1.25}, {"member": "1, (*O)₂SiF₂, bond to *O (a back bond)", "note": "Its own record lists a doubt. It's to the lowest product found, which is at another bond or site than the path. The path's own is +0.19 eV in r²SCAN+rVV10.", "r²SCAN+rVV10": -0.02, "HSE06-D3(BJ)": -0.11, "rev-vdW-DF2": -0.09, "RPBE": -0.11}, {"member": "2, (*O)SiF₃, bond to *O (a back bond)", "note": "Its own record lists a doubt. It's to the lowest product found. The path's own is +0.55 eV in r²SCAN+rVV10.", "r²SCAN+rVV10": 0.44, "HSE06-D3(BJ)": 0.45, "rev-vdW-DF2": 0.35, "RPBE": 0.01}], "agreement": {"margin": 0.03, "all methods but RPBE and ωB97M-V on a cluster": {"on_each_member's_sign": {"agree": 2, "disagree": 0, "too_close_to_tell": 1}, "on_each_pair's_order": {"agree": 3, "disagree": 0}}, "all methods": {"on_each_member's_sign": {"agree": 1, "disagree": 0, "too_close_to_tell": 2}, "on_each_pair's_order": {"agree": 3, "disagree": 0}}, "HSE06-D3(BJ) against r²SCAN+rVV10": {"on_each_member's_sign": {"agree": 2, "disagree": 0, "too_close_to_tell": 1}, "on_each_pair's_order": {"agree": 3, "disagree": 0}, "mean_difference": -0.04, "mean_absolute_difference_as_percent_of_the_mean_size": 8.0, "mean_absolute_difference_in_changes_between_members_as_percent_of_their_mean_size": 5.7}, "rev-vdW-DF2 against r²SCAN+rVV10": {"on_each_member's_sign": {"agree": 2, "disagree": 0, "too_close_to_tell": 1}, "on_each_pair's_order": {"agree": 3, "disagree": 0}, "mean_difference": 0.01, "mean_absolute_difference_as_percent_of_the_mean_size": 19.9, "mean_absolute_difference_in_changes_between_members_as_percent_of_their_mean_size": 16.1}, "RPBE against r²SCAN+rVV10": {"on_each_member's_sign": {"agree": 1, "disagree": 0, "too_close_to_tell": 2}, "on_each_pair's_order": {"agree": 3, "disagree": 0}, "mean_difference": -0.0367, "mean_absolute_difference_as_percent_of_the_mean_size": 52.8, "mean_absolute_difference_in_changes_between_members_as_percent_of_their_mean_size": 48.3}}}]}